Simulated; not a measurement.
{"formula": "HgCdO2", "space_group": "R-3m", "property": "point defect", "of": {"defect": "Cd vacancy"}, "method": {"name": "r²SCAN supercell at one k-point, searched from several starting structures in PBEsol, corrected for its size, and set against HSE06's band edges", "program": "VASP 6.6.1, with our DFT code for the band edges and the permittivity, and pydefect 0.10.1 for the correction"}, "notes": ["Charges from +2 to −2 were calculated, in a supercell of 48 atoms whose images lie 9.6 Å apart. There, at one mean-value k-point, away from Γ, VASP relaxed 16 defect structures with PBEsol, and then, with r²SCAN, the best at each charge that the defect held. A relaxation stops, often at its first step in the second functional, once it is predicted to gain under 4 meV more in the first or 8 meV in the second, and that gain is counted. One that runs out of steps may have up to 50 meV left. The size correction (after Kumagai and Oba) uses a static permittivity of 7.4 to 10.5 by axis.", "Only the nearest neighbours are listed, so longer bonds may be left out.", "The remaining notes are on the crystal's structure and ground state.", "The gap of an oxide of Zn, Cd, In or tetravalent Sn in r²SCAN is often half the real one."], "caution": "Some of these results are doubtful; see the notes after them.", "values": {"host_band_gap_eV": 1.92, "stable_charges": [0, -2], "further_charges_may_be_stable": true, "transition_levels": [{"charges": "0/-2", "above_valence_band_eV": 0.79, "below_conduction_band_eV": 1.12}], "formation_energy_with_fermi_level_at_valence_band_top_eV": {"0": 4.96, "-2": 6.54}, "formation_energy_with_fermi_level_in_mid_gap_eV": 4.63, "growth_for_these_energies": {"chemical_potentials_from_elements_at_0_K_eV": {"Cd": -1.61}, "in_equilibrium_with": ["elemental Hg", "solid CdO from the Materials Project"]}}, "structure": {"cell": {"a": 3.49, "c": 18.682}, "sites": [["Hg", "3a", 0, 0, 0], ["Cd", "3b", 0, 0, 0.5], ["O", "6c", 0, 0, 0.1057]], "relaxed_in": "r²SCAN", "starting_structure": "a calculated one from the Materials Project"}, "ground_state": {"method": "r²SCAN", "program": "our DFT code", "energy_above_hull_meV_per_atom": 0, "magnetic_order": "none"}, "notes_on_the_results": {"notes": ["Aligned by the mean electrostatic potential, HSE06's valence-band top lies 0.70 eV below r²SCAN's, and its conduction-band bottom 0.35 eV above r²SCAN's, whose gap is 0.87 eV with the supercell's settings. These values leave out spin–orbit coupling, which widens the ground state's gap by 0.04 eV. Unless it is said below, a deep level stays put while those edges move, so its depth changes by that edge's shift.", "The level (0/−2) takes more than one electron at once (negative U), and there the charge −1 lies 0.42 eV higher with its hole self-trapped (and its self-interaction taken out).", "At a charge of −2, its 6 nearest O (at first 2.31 Å away) move about 0.25 Å outwards. At a charge of 0, one O atom nearby moves 1.4 Å, and then has 1 O at 1.50 Å, while one other O atom moves 0.7 Å.", "By these energies the crystal can't form from O₂ at 1000 K and 1 bar (−1.10 eV for O), so the growth that needs the least of that gas is taken, whether or not it is the best.", "The following capture's numbers are only for information, and aren't settled, since one of its two states is never stable. At a charge of −1 the defect can capture an electron from the conduction-band bottom, which frees 1.54 eV. The atoms then move, by 3.5 amu^½ Å in mass-weighted distance, and give 1.09 eV to phonons, so the emission peaks at 0.45 eV. Of that relaxation, 0.27 eV is the correction for the cell's size, mostly for the ions' polarisation beyond it. The motion and its forces are only those within the cell. By the forces that set off that motion, the phonons' mean energy is 61 meV, and so the Huang–Rhys factor is 18. That makes the band 0.61 eV wide at half its height in the cold, and 0.67 eV at 300 K. The two states' parabolas cross 0.05 eV up, which is the classical barrier to capture without light. Any error in HSE06's gap passes into these energies. This capture is at the level (−1/−2), 0.37 eV above the valence-band top and 1.54 eV below the conduction-band bottom. That isn't among the levels above, since the state at a charge of −1 misses being stable by 0.42 eV where it comes nearest. In that state the hole traps itself. 52% of its orbital is on one O, with 8% on another O nearby. The first O's bond to Hg, of 1.96 Å, lengthens by 0.11 Å, and its 2 bonds to Cd, of 2.23 Å, lengthen by 0.20 Å.", "At a charge of +2 and 0 at least one starting structure didn't settle, or rearranged the whole cell, and is left out. At a charge of 0 or above, the vacancy's holes can bond the anions around it in many ways. So further starting structures brought those anions together, or moved one towards the empty site. The most promising new structures, if any, were also relaxed in r²SCAN, and count where it finds them clearly lower. A still lower one isn't ruled out.", "With the Fermi level at the valence-band top, Hg on Cd's site and a distant vacancy of Hg together cost 4.2 eV less, so there this vacancy may turn into such a pair.", "With the Fermi level at the valence-band top, the formation energy is 6.17 eV at a charge of −1. By these runs that charge is never stable."], "on_the_method": {"known_error": "This sort of defect wasn't checked systematically, but donors' levels deeper than 0.1 eV were 0.4 eV from measured ones on average, and anion vacancies' 0.6 eV; formation energies were 0.5 eV off for Schottky and Frenkel pairs, nearly all in halides, and a like calculation of neutral oxygen vacancies was 0.8 eV off."}}, "run_times": {"this_property": ["Our DFT code, HSE06 single point (4 atoms, 256 k-points): 15 s on 16 vCPUs (AMD EPYC).", "Our DFT code, r²SCAN single point with band energies (4 atoms, 432 k-points, bands at 4 k-points): 5 s on 4 vCPUs (AMD EPYC).", "Our DFT code, r²SCAN DFPT Γ-point phonons, permittivity and Born charges with their ground state (4 atoms, 432 k-points, 1,372-point k-mesh for the density and further k-points of its own for the field's response): 41 s on 16 vCPUs (AMD EPYC).", "pydefect, finite-size charge corrections, 16 runs: 2 to 4 s each on 4 vCPUs (AMD EPYC), summing to 40 s.", "Its runs, timed or not, include those on the perfect crystal, and any on an element, but not those behind its hull of competing phases."]}}